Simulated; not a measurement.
{"formula": "Ni3Cu2Ga2", "space_group": "C2/m", "property": "relaxed structure and formation energy", "method": {"name": "r²SCAN", "program": "dft", "known_error": "On alloys and other crystals with few anions or none in our tests, it missed measured formation enthalpies by 0.05 eV per atom and volumes by 1.5% on average. Its competing phases and elements may have used any of our builds. Put on one zero, their energies agreed within 0.13 meV per atom in nine of ten, but about one magnetic run in fifty ended in another state."}, "notes": ["A learned potential took the relaxation's first steps, and DFT finished it. No distortion of lower symmetry was looked for, except any that an order of spins or orbitals brings, so the crystal may be unstable against one.", "The hull is built from a list of measured and predicted phases of these elements, in the same method. Most of those were relaxed by a learned potential and then loosely by DFT, which in a few left the potential's cell as it was.", "In our tests the cohesive energies of 22 transition metals missed by 0.4 eV per atom on average, and a compound carries its elements' errors in proportion.", "The states at the Fermi level are averaged over about 0.1 eV.", "A label such as Ni1 counts that element's sites, in the structure's order.", "The formation energy is relative to ferromagnetic fcc Ni, fcc Cu and α-Ga.", "Our list of phases has no other structure of this formula, so none was compared."], "structure": {"cell": {"a": 7.668, "b": 3.668, "c": 5.923, "beta": 100.9}, "sites": [["Ni", "2a", 0, 0, 0], ["Ni", "4i", 0.2811, 0, 0.8504], ["Cu", "4i", 0.1407, 0, 0.42], ["Ga", "4i", 0.4224, 0, 0.2564]], "relaxed_in": "r²SCAN", "before_relaxation": {"source": "a calculated one from the Alexandria database", "space_group": "C2/m", "cell": {"a": 7.784, "b": 3.714, "c": 5.992, "beta": 100.76}, "sites": [["Ni", "2a", 0, 0, 0], ["Ni", "4i", 0.281, 0, 0.8496], ["Cu", "4i", 0.141, 0, 0.4203], ["Ga", "4i", 0.4226, 0, 0.2556]]}}, "values": {"formation_energy_eV_per_atom": -0.197, "energy_above_hull_meV_per_atom": 69, "cohesive_energy_eV_per_atom": 4.11, "band_gap_eV": 0.0, "states_at_fermi_level_per_eV_per_atom": 0.49, "unenhanced_sommerfeld_coefficient_mJ_per_K2_per_mol_of_atoms": 1.15, "density_g_per_cm3": 8.99, "volume_Å3_per_atom": 11.69, "magnetic_order": "none", "dimensions_of_bonding": 3, "is_polar": false, "nearest_neighbours_Å": {"Ni–Ga": 2.41, "Ni–Ni": 2.48, "Cu–Cu": 2.52}, "neighbours": {"Ni1": "6 Ni (2 at 2.48 and 4 at 2.53 Å), 2 Cu at 2.52 Å and 4 Ga at 2.52 Å [cuboctahedron]", "Ni2": "4 Ga (2 at 2.41, 1 at 2.44 and 1 at 2.47 Å), 5 Ni (1 at 2.48, 2 at 2.53 and 2 at 2.66 Å) and 3 Cu (1 at 2.57 and 2 at 2.58 Å) [cuboctahedron]", "Cu": "3 Cu (1 at 2.52 and 2 at 2.54 Å), 4 Ni (1 at 2.52, 1 at 2.57 and 2 at 2.58 Å) and 5 Ga (1 at 2.53, 2 at 2.55 and 2 at 2.76 Å) [cuboctahedron]", "Ga": "6 Ni at 2.41 to 2.52 Å, 5 Cu (1 at 2.53, 2 at 2.55 and 2 at 2.76 Å) and 1 Ga at 2.91 Å"}, "lowest_mixture_of_other_formulas": [{"formula": "Ni13Ga9", "space_group": "C2/m", "share_of_atoms": 0.629, "formation_energy_eV_per_atom": -0.376, "structure_is_from": "the Materials Project"}, {"formula": "Cu", "share_of_atoms": 0.257}, {"formula": "Ni2CuGa", "space_group": "I4/mmm", "share_of_atoms": 0.114, "formation_energy_eV_per_atom": -0.26, "structure_is_from": "our own calculations"}], "energy_above_that_mixture_meV_per_atom": 69}, "notes_on_the_results": {"notes": ["No lower state came from starting with parallel or opposed spins."]}, "run_times": {"relaxation_and_ground_state": ["The learned potential PET-OMat, first guess at the structure, which DFT may not use (7 atoms): 8 s on 4 vCPUs (Intel Xeon).", "r²SCAN single point, 8 runs (7 atoms): from 9 s (108 k-points, spin-polarised) to 23 s (400 k-points, spin-polarised, light settings) on 4 vCPUs (AMD EPYC), summing to 2.0 min.", "r²SCAN single point, 5 runs: from 10 s (7 atoms, 1,176 k-points) to 32 s (14 atoms, 240 k-points, spin-polarised, light settings) on 16 vCPUs (AMD EPYC), summing to 94 s.", "r²SCAN relaxation, 2 runs (7 atoms): 14 s (480 k-points, 8 steps) and 20 s (1,176 k-points, 6 steps) on 16 vCPUs (AMD EPYC).", "r²SCAN single point with band energies (7 atoms, 576 k-points, bands at 798 k-points): 15 s on 16 vCPUs (AMD EPYC).", "Together these used 47 vCPU-minutes."]}}